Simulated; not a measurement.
{"formula": "Ni3Ga", "space_group": "I4/mmm", "property": "electric field gradients and quadrupole couplings", "method": {"name": "r²SCAN", "program": "our DFT code", "known_error": "In our tests on 74 crystals, none a known magnet or with a U, 83 quadrupole couplings lay typically 10% from the measured ones, but small ones can be far off, and in four salts with nearly degenerate d orbitals Fe's Mössbauer splittings were mostly 1.6 to 3 times too large."}, "notes": ["The gradients are for atoms at rest. Vzz is the tensor's principal value of largest size. A coupling is the size of eQVzz/h, for the isotope's tabulated quadrupole moment Q (Stone, IAEA, INDC(NDS)-0833, 2021). A site's number counts its element's sites in the structure's order.", "The gradients are those of the magnetic state, whose order, uneven filling of the orbitals or slight distortion can give a site a gradient or an asymmetry that the structure's symmetry forbids. Where it makes a site's atoms differ, the largest is given. An NQR line leaves out the hyperfine field of that order, which would split it."], "caution": "Some of these results are doubtful; see the notes after them.", "structure": {"cell": {"a": 3.611, "c": 6.799}, "sites": [["Ni", "2a", 0, 0, 0], ["Ni", "4d", 0, 0.5, 0.25], ["Ga", "2b", 0, 0, 0.5]], "relaxed_in": "r²SCAN", "starting_structure": "a calculated one from the Alexandria database"}, "values": {"sites": {"Ni1": {"Vzz_1e21_V_per_m2": -0.63, "asymmetry": 0.0, "isotope": "61Ni", "quadrupole_coupling_size_MHz": 2.47, "highest_NQR_line_MHz": 1.24}, "Ni2": {"Vzz_1e21_V_per_m2": 1.12, "asymmetry": 0.0, "isotope": "61Ni", "quadrupole_coupling_size_MHz": 4.41, "highest_NQR_line_MHz": 2.2}, "Ga": {"Vzz_1e21_V_per_m2": -0.42, "asymmetry": 0.0, "Vzz_axis": "along c", "isotope": "69Ga", "quadrupole_coupling_size_MHz": 1.74, "highest_NQR_line_MHz": 0.871}}}, "ground_state": {"method": "r²SCAN", "program": "our DFT code", "energy_above_hull_meV_per_atom": 31, "magnetic_order": "ferromagnetic", "kind_of_order_is_decided_in_this_method": false}, "notes_on_the_results": {"notes": ["By Löwdin's projections, Ga's p orbital along the axis of Vzz holds 0.95 electrons, and the two across it 0.90 each on average. These counts move charge from anions to cations, so they compare only between sites with like neighbours, and to about 0.03 electron. In our tests an imbalance of under 0.2 electron followed the gradient poorly.", "The gradient at Ni1 and Ni2 is less sure than the known error says. In our repeats of gradients over 0.3 × 10²¹ V/m² that passed our other checks, our DFT code's and VASP's sizes differed by over a quarter at 17 of 48 sites of Ni and 12 of 44 of Ir, against 4% of all others.", "At Ni1 and Ni2, a coarser mesh of k-points may change the gradient by up to a quarter, or by 0.04 × 10²¹ V/m² where it is small.", "The remaining notes are on the crystal's structure and ground state.", "The crystal lies 31 meV per atom above another structure of this formula, one from the Materials Project in space group Pm-3m.", "The magnetic order is undecided, since the lowest states are too close to rank with confidence. DFT often gives a metal weak moments that the real one lacks, so this one's may not be real."]}, "run_times": {"this_property": ["Our DFT code, r²SCAN single point with electric field gradients, 2 runs (4 atoms, spin-polarised): 38 s (9,216 k-points) and 75 s (23,328 k-points) on 16 vCPUs (AMD EPYC).", "Our DFT code, r²SCAN single point (4 atoms, 4,800 k-points, spin-polarised): 90 s on 4 vCPUs (AMD EPYC).", "Together these used 36 vCPU-minutes."]}}